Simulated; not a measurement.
{"formula": "Cu2InAlSe4", "space_group": "I-4", "property": "point defect", "of": {"defect": "Mg on Cu's site", "site": ["Cu", "2c", 0, 0.5, 0.25]}, "method": {"name": "r²SCAN supercell at one k-point, searched from several starting structures in PBEsol, corrected for its size, and set against HSE06's band edges", "program": "VASP 6.6.1, with our DFT code for the band edges and the permittivity, and pydefect 0.10.1 for the correction"}, "notes": ["Only the nearest neighbours are listed, so longer bonds may be left out.", "The remaining notes are on the crystal's structure and ground state.", "r²SCAN puts Cu's and Ag's filled d levels too high, so such a compound's gap is typically 0.6 to 1.1 eV too narrow, and can close."], "caution": "Some of these results are doubtful; see the notes after them.", "values": {"host_band_gap_eV": 1.47, "stable_charges": [1, 0], "transition_levels": [{"charges": "+1/0", "above_valence_band_eV": 1.45, "below_conduction_band_eV": 0.01, "kind": "shallow donor"}], "formation_energy_with_fermi_level_at_valence_band_top_eV": {"+1": -0.45, "0": 1.0}, "formation_energy_with_fermi_level_in_mid_gap_eV": 0.28, "growth_for_these_energies": {"favours_the_defect": "most", "chemical_potentials_from_elements_at_0_K_eV": {"Mg": -2.15, "Cu": 0.0}, "in_equilibrium_with": ["elemental Cu", "solid CuAlSe₂ from the Materials Project", "solid MgAl₂Se₄ (structure by analogy)"]}}, "structure": {"cell": {"a": 5.697, "c": 11.364}, "sites": [["Cu", "2a", 0, 0, 0], ["Cu", "2c", 0, 0.5, 0.25], ["In", "2b", 0, 0, 0.5], ["Al", "2d", 0, 0.5, 0.75], ["Se", "8g", 0.2337, 0.2368, 0.8681]], "relaxed_in": "r²SCAN", "starting_structure": "a calculated one from the Materials Project"}, "ground_state": {"method": "r²SCAN", "program": "our DFT code", "energy_above_hull_meV_per_atom": 4, "magnetic_order": "none"}, "notes_on_the_results": {"notes": ["Charges from +1 to −1 were calculated, in a supercell of 48 atoms whose images lie 10.7 Å apart. There, at one mean-value k-point, away from Γ, VASP relaxed 13 defect structures with PBEsol, and then, with r²SCAN, the best at each charge that the defect held. A relaxation stops, often at its first step in the second functional, once it is predicted to gain under 4 meV more in the first or 8 meV in the second, and that gain is counted. One that runs out of steps may have up to 50 meV left. The size correction (after Kumagai and Oba) uses a static permittivity of 10.8 to 11.3 by axis. Of two sites it is on the one that is lowest at a charge of +1, by 0.05 eV in PBEsol. Its other charges were started only there, and on another site its levels may differ.", "Aligned by the mean electrostatic potential, HSE06's valence-band top lies 0.64 eV below r²SCAN's, and its conduction-band bottom 0.13 eV above r²SCAN's, whose gap is 0.70 eV with the supercell's settings. Unless it is said below, a deep level stays put while those edges move, so its depth changes by that edge's shift.", "The level (+1/0) is shallow: no deeper state of its electron was found by a search that began in PBEsol, and a hydrogen-like model with a calculated band mass of 0.13 free-electron masses binds it by roughly 0.014 eV.", "At a charge of +1, it has 4 Se at 2.55 Å, where Cu had 4 Se at 2.43 Å.", "These energies put the crystal 4 meV per atom above its competing phases of other formulas, which is within the functional's error, so it is taken as level with them, which narrows the chemical potentials' range or fixes them.", "With the Fermi level at the valence-band top, the formation energy is 3.52 eV at a charge of −1. By these runs that charge is never stable, and in a larger cell the defect may not keep it.", "With the Fermi level less than 0.45 eV above the valence-band top its energy is below zero, so it would form until it had pushed the Fermi level back."], "on_the_method": {"known_error": "Twenty donors' levels were 0.15 eV from measured ones on average, but the seven deeper than 0.1 eV were 0.4 off and the worst 1.4; formation energies were 0.5 eV off for Schottky and Frenkel pairs, nearly all in halides, and a like calculation of neutral oxygen vacancies was 0.8 eV off."}}, "run_times": {"this_property": ["Our DFT code, r²SCAN single point (8 atoms, 4×4×4 k-mesh): 9 s on 4 vCPUs (Intel Xeon Platinum 8488C).", "Our DFT code, HSE06 single point (8 atoms, 75 k-points): 30 s on 16 vCPUs (Intel Xeon).", "Our DFT code, r²SCAN single point with band energies (8 atoms, 5×5×5 k-mesh, bands at 4 k-points): 11 s on 4 vCPUs (Intel Xeon 6975P-C).", "Our DFT code, r²SCAN DFPT Γ-point phonons, permittivity and Born charges with their ground state (8 atoms, 200 k-points, further k-points of its own for the field's response): 2.2 min on 16 vCPUs (AMD EPYC).", "pydefect, finite-size charge corrections, 16 runs: 1 to 2 s each on 4 vCPUs (AMD EPYC), summing to 30 s.", "Its runs, timed or not, include those on the perfect crystal, and any on an element, but not those behind its hull of competing phases."]}}